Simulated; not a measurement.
{"formula": "RhZn6", "space_group": "Fm-3m", "property": "Bader charges", "method": {"name": "r²SCAN, with Bader's analysis of the density", "program": "our DFT code", "known_error": "In our tests on over 100 crystals, our DFT code's and VASP's mean charges of an element differed by 0.01 e in the median, and by about 0.3 e at most, in perchlorates, where our DFT code's match a calculation with all the electrons."}, "notes": ["A Bader charge is not an oxidation state: in a salt it's usually smaller, and in an alloy it also counts how the atoms share the space.", "Our own script averages the atoms' charges, and gives any maximum of the density on a bond between two like atoms of a non-metal or metalloid to those atoms.", "Electrons between the atoms, as in an electride, count as an atom's unless the density has a maximum there."], "values": {"mean_charges_e": {"Rh": -0.77, "Zn": 0.13}, "mean_basin_volumes_Å3": {"Rh": 17.6, "Zn": 14.4}}, "structure": {"cell": {"a": 7.468}, "sites": [["Rh", "4a", 0, 0, 0], ["Zn", "24d", 0, 0.25, 0.25]], "relaxed_in": "r²SCAN", "starting_structure": "a calculated one from the Open Quantum Materials Database"}, "ground_state": {"method": "r²SCAN", "program": "our DFT code", "energy_above_hull_meV_per_atom": 45, "magnetic_order": "none"}, "run_times": {"this_property": ["Our DFT code, r²SCAN single point with Bader charges (7 atoms, 1,024 k-points): 15 s on 4 vCPUs (Intel Xeon)."]}}